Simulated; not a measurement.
{"formula": "CaSiO3", "space_group": "C2/c", "property": "band gap under pressure", "method": {"name": "r²SCAN, from cells of slightly less and more volume with the shape and atoms relaxed, at 0 K", "program": "dft", "known_error": "In our tests of r²SCAN on nine mostly stiff crystals without moments, the gap's dE/d ln V was on average 1.0 eV from the measured one and its dE/dP 7 meV per GPa, though a soft crystal's error per GPa can be many times that."}, "notes": ["The remaining notes are on the crystal's structure and ground state.", "A crystal with this formula and space group has been made, but this one began from another, predicted structure, and needn't have the same arrangement of atoms.", "The gap in r²SCAN is typically 20 to 30% too narrow, by our tests."], "caution": "Some of these results are doubtful; see the notes after them.", "structure": {"cell": {"a": 10.131, "b": 9.532, "c": 5.335, "beta": 104.09}, "sites": [["Ca", "4e", 0, 0.0974, 0.25], ["Ca", "4e", 0, 0.6941, 0.25], ["Si", "8f", 0.2118, 0.4098, 0.2503], ["O", "8f", 0.1254, 0.0996, 0.671], ["O", "8f", 0.1319, 0.2686, 0.1594], ["O", "8f", 0.1565, 0.4807, 0.4955]], "relaxed_in": "r²SCAN", "starting_structure": "a calculated one from the Alexandria database"}, "values": {"gap_slope_with_pressure_meV_per_GPa": null, "gap_slope_with_log_volume_eV": null, "least_direct_gap_slope_with_log_volume_eV": null, "hydrostatic_bulk_modulus_GPa": null}, "ground_state": {"method": "r²SCAN", "program": "dft", "energy_above_hull_meV_per_atom": 41, "band_gap_eV": 5.53, "magnetic_order": "none"}, "notes_on_the_results": {"notes": ["Under pressure the structure rearranges, with atoms moving by up to 0.14 Å, so the numbers that follow may be far off, and don't count as results. With 2% less and more volume (steps of 0.02 in ln V), and the shape and atoms relaxed, the pressure changes by +1.61 and −1.11 GPa, which is a bulk modulus of 67.8 GPa. Each 1% of volume changes a by 0.42%, b by 0.21% and c by 0.63%, and the angles too. The r²SCAN gap changes by +109 meV when squeezed and by −133 meV when stretched. Those make no single slope. The squeezed side alone gives a dE/d ln V of −5.47 eV and the stretched side −6.63, and neither counts as a result. The least direct gap changes by +109 meV when squeezed and by −133 meV when stretched. Those make no single slope. The squeezed side alone gives a dE/d ln V of −5.47 eV and the stretched side −6.63, and neither counts as a result.", "The remaining notes are on the crystal's structure and ground state.", "The crystal lies 41 meV per atom above another structure of this formula, a measured one (COD 9005777) in space group P-1."]}, "run_times": {"this_property": ["r²SCAN relaxation in a fixed cell, 9 runs (20 atoms, 144 k-points): from 18 s (4 steps) to 40 s (6 steps) on 16 vCPUs (Intel Xeon), summing to 3.9 min.", "r²SCAN single point with band energies, 3 runs (20 atoms, 40 k-points, bands at 60 k-points): 12 to 16 s each on 16 vCPUs (Intel Xeon), summing to 40 s.", "Together these used 73 vCPU-minutes."]}}